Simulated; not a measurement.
{"formula": "Y4Mg3Ni", "space_group": "P4/mmm", "property": "relaxed structure and formation energy", "method": {"name": "r²SCAN", "program": "dft", "known_error": "On alloys and other crystals with few anions or none in our tests, it missed measured formation enthalpies by 0.05 eV per atom and volumes by 1.5% on average. Its competing phases and elements may have used any of our builds. Put on one zero, their energies agreed within 0.13 meV per atom in nine of ten, but about one magnetic run in fifty ended in another state."}, "notes": ["A learned potential took the relaxation's first steps, and DFT finished it. No distortion of lower symmetry was looked for, except any that an order of spins or orbitals brings, so the crystal may be unstable against one.", "The hull is built from a list of measured and predicted phases of these elements, in the same method. Most of those were relaxed by a learned potential and then loosely by DFT, which in a few left the potential's cell as it was.", "In our tests the cohesive energies of 22 transition metals missed by 0.4 eV per atom on average, and a compound carries its elements' errors in proportion.", "The states at the Fermi level are averaged over about 0.1 eV.", "A label such as Y1 counts that element's sites, in the structure's order.", "The formation energy is relative to hcp Y (ferromagnetic in r²SCAN, unlike the real metal; the moments lower that metal by about 40 meV per Y atom), hcp Mg and ferromagnetic fcc Ni.", "Our list of phases has no other structure of this formula, so none was compared."], "caution": "Some of these results are doubtful; see the notes after them.", "values": {"formation_energy_eV_per_atom": -0.144, "energy_above_hull_meV_per_atom": 37, "cohesive_energy_eV_per_atom": 3.43, "band_gap_eV": 0.0, "states_at_fermi_level_per_eV_per_atom": 0.78, "unenhanced_sommerfeld_coefficient_mJ_per_K2_per_mol_of_atoms": 1.85, "density_g_per_cm3": 3.99, "volume_Å3_per_atom": 25.37, "magnetic_order": "ferromagnetic", "kind_of_order_is_decided_in_this_method": false, "net_moment_μB_per_formula_unit": 0.48, "dimensions_of_bonding": 3, "is_polar": false, "nearest_neighbours_Å": {"Y–Ni": 2.98, "Y–Mg": 3.28}, "neighbours": {"Y1": "8 Mg (4 at 3.28 and 4 at 3.29 Å) and 4 Y at 3.56 Å [cuboctahedron]", "Y2": "4 Ni at 2.98 Å, 5 Y (1 at 3.17 and 4 at 3.56 Å) and 4 Mg at 3.34 Å", "Mg1": "8 Y at 3.29 Å and 4 Mg at 3.56 Å [cuboctahedron]", "Mg2": "8 Y (4 at 3.28 and 4 at 3.34 Å) and 4 Mg at 3.56 Å", "Ni": "8 Y at 2.98 Å [cube]"}, "shortest_distances_of_other_pairs_Å": {"Ni–Ni": 3.56, "Mg–Ni": 3.78}, "lowest_mixture_of_other_formulas": [{"formula": "Y4Mg3Ni2", "space_group": "P2/m", "share_of_atoms": 0.5, "formation_energy_eV_per_atom": -0.241, "structure_is_from": "OQMD"}, {"formula": "YMg", "space_group": "Pm-3m", "share_of_atoms": 0.306, "formation_energy_eV_per_atom": -0.112, "structure_is_from": "the Materials Project"}, {"formula": "Y9Mg4Ni", "space_group": "P6_3/mmc", "share_of_atoms": 0.194, "formation_energy_eV_per_atom": -0.133, "structure_is_by_analogy": true}], "energy_above_that_mixture_meV_per_atom": 37}, "structure": {"cell": {"a": 3.565, "c": 15.973}, "sites": [["Y", "2g", 0, 0, 0.1319], ["Y", "2g", 0, 0, 0.4009], ["Mg", "1c", 0.5, 0.5, 0], ["Mg", "2h", 0.5, 0.5, 0.2635], ["Ni", "1d", 0.5, 0.5, 0.5]], "relaxed_in": "r²SCAN", "before_relaxation": {"source": "a calculated one from the Alexandria database", "space_group": "P4/mmm", "cell": {"a": 3.551, "c": 16.146}, "sites": [["Y", "2g", 0, 0, 0.1314], ["Y", "2g", 0, 0, 0.4011], ["Mg", "1c", 0.5, 0.5, 0], ["Mg", "2h", 0.5, 0.5, 0.2631], ["Ni", "1d", 0.5, 0.5, 0.5]]}}, "notes_on_the_results": {"notes": ["Another state ties with parallel spins, which are shown by convention.", "The relaxed crystal is itself among the listed phases, one from Alexandria.", "The magnetic order is undecided, since the lowest states are too close to rank with confidence. DFT often gives a metal weak moments that the real one lacks, so this one's may not be real."]}, "run_times": {"relaxation_and_ground_state": ["The learned potential PET-OMat, first guess at the structure, which DFT may not use (8 atoms): 11 s on 4 vCPUs (Intel Xeon).", "r²SCAN single point, 15 runs: from 11 s (8 atoms, 196 k-points, light settings) to 56 s (16 atoms, 100 k-points, spin-polarised, light settings) on 4 vCPUs, summing to 6.1 min.", "r²SCAN single point, 2 runs (16 atoms, spin-polarised, light settings): 11 s (100 k-points) and 20 s (128 k-points) on 16 vCPUs (AMD EPYC).", "r²SCAN relaxation (8 atoms, 256 k-points, spin-polarised, 6 steps): 15 s on 16 vCPUs (AMD EPYC).", "r²SCAN single point with band energies (8 atoms, 484 k-points, bands at 123 k-points, spin-polarised): 14 s on 16 vCPUs (AMD EPYC).", "Together these used 41 vCPU-minutes."]}}